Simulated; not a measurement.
{"series": "dissociative adsorption, as the cover of the other sites changes (reaction: GeH₃CH₃(g) → GeH₂CH₃* + H*; crystal: Ge; face: (001)-2×1; at the two atoms of one dimer (bare Ge and bare Ge))", "what_changes": "the cover of the other sites", "about": "These values are gathered from the members' own records, and the series may have further members that aren't given here. A pair of members is compared in the methods that have both. The methods disagree on it if two put it in opposite orders, each by more than any stated margin, and it's otherwise too close to tell if one is within that margin. Signs are counted likewise. A percentage is null where the mean size is within the margin. Agreement between methods doesn't show that they're right.", "quantities": [{"quantity": "the barrier from the lowest earlier minimum on the surface to the saddle, in eV", "methods_and_checks": [{"for": ["H"], "about": "Plane-wave PAW DFT on slabs in the DFT code, with no zero-point terms. A learned potential proposed the structures, r²SCAN+rVV10 converged them, and any other method is a single point on those. This sort of step missed our check against measurements. Against 3 measured activation energies of hydrides' and HCl's sticking on Si(001) and Ge(001), with zero-point terms added and the lowest of our mechanisms for each, r²SCAN+rVV10 was off by 0.33 eV on average (98% of their mean size), and too low in each. On the same structures the error was 0.26 eV (77%) in HSE06-D3(BJ), 0.21 eV (62%) in rev-vdW-DF2, 0.19 eV (57%) in RPBE. An apparent activation energy of sticking is only a rough measure of the saddle's energy from the gas. RPBE has no dispersion term, so can put a state that dispersion binds, as it does a large adsorbed molecule, far too high. The methods' agreement is therefore also counted without it. A value “on a cluster” is a hybrid's on the slab, corrected to the named method on a cluster that is cut from it, and so isn't independent of that hybrid's."}, {"for": ["none"], "about": "Plane-wave PAW DFT on slabs in the DFT code, with no zero-point terms. A learned potential proposed the structures, r²SCAN+rVV10 converged them, and any other method is a single point on those. This sort of step missed our check against measurements. Against 3 measured activation energies of hydrides' and HCl's sticking on Si(001) and Ge(001), with zero-point terms added and the lowest of our mechanisms for each, r²SCAN+rVV10 was off by 0.33 eV on average (98% of their mean size), and too low in each. On the same structures the error was 0.26 eV (77%) in HSE06-D3(BJ), 0.21 eV (62%) in rev-vdW-DF2, 0.19 eV (57%) in RPBE. An apparent activation energy of sticking is only a rough measure of the saddle's energy from the gas. RPBE has no dispersion term, so can put a state that dispersion binds, as it does a large adsorbed molecule, far too high. The methods' agreement is therefore also counted without it."}], "members": [{"member": "H", "r²SCAN+rVV10": 0.6, "HSE06-D3(BJ)": 0.66, "rev-vdW-DF2": 0.68, "RPBE": 0.52, "ωB97M-V on a cluster": 0.81}, {"member": "none", "r²SCAN+rVV10": 0.64, "HSE06-D3(BJ)": 0.72, "rev-vdW-DF2": 0.69, "RPBE": 0.56}], "agreement": {"margin": 0.03, "all methods but RPBE and ωB97M-V on a cluster": {"on_each_member's_sign": {"agree": 2, "disagree": 0}, "on_each_pair's_order": {"agree": 0, "disagree": 0, "too_close_to_tell": 1}}, "all methods": {"on_each_member's_sign": {"agree": 2, "disagree": 0}, "on_each_pair's_order": {"agree": 0, "disagree": 0, "too_close_to_tell": 1}}, "HSE06-D3(BJ) against r²SCAN+rVV10": {"on_each_member's_sign": {"agree": 2, "disagree": 0}, "on_each_pair's_order": {"agree": 1, "disagree": 0}, "mean_difference": 0.07, "mean_absolute_difference_as_percent_of_the_mean_size": 11.3, "mean_absolute_difference_in_changes_between_members_as_percent_of_their_mean_size": 50.0}, "rev-vdW-DF2 against r²SCAN+rVV10": {"on_each_member's_sign": {"agree": 2, "disagree": 0}, "on_each_pair's_order": {"agree": 0, "disagree": 0, "too_close_to_tell": 1}, "mean_difference": 0.065, "mean_absolute_difference_as_percent_of_the_mean_size": 10.5, "mean_absolute_difference_in_changes_between_members_as_percent_of_their_mean_size": 75.0}, "RPBE against r²SCAN+rVV10": {"on_each_member's_sign": {"agree": 2, "disagree": 0}, "on_each_pair's_order": {"agree": 1, "disagree": 0}, "mean_difference": -0.08, "mean_absolute_difference_as_percent_of_the_mean_size": 12.9, "mean_absolute_difference_in_changes_between_members_as_percent_of_their_mean_size": 0.0}}}, {"quantity": "the largest rise on the whole way from the reactants to the products, any desorption included, in eV", "methods_and_checks": [{"for": ["H"], "about": "Plane-wave PAW DFT on slabs in the DFT code, with no zero-point terms. A learned potential proposed the structures, r²SCAN+rVV10 converged them, and any other method is a single point on those. This sort of step missed our check against measurements. Against 3 measured activation energies of hydrides' and HCl's sticking on Si(001) and Ge(001), with zero-point terms added and the lowest of our mechanisms for each, r²SCAN+rVV10 was off by 0.33 eV on average (98% of their mean size), and too low in each. On the same structures the error was 0.26 eV (77%) in HSE06-D3(BJ), 0.21 eV (62%) in rev-vdW-DF2, 0.19 eV (57%) in RPBE. An apparent activation energy of sticking is only a rough measure of the saddle's energy from the gas. RPBE has no dispersion term, so can put a state that dispersion binds, as it does a large adsorbed molecule, far too high. The methods' agreement is therefore also counted without it. A value “on a cluster” is a hybrid's on the slab, corrected to the named method on a cluster that is cut from it, and so isn't independent of that hybrid's."}, {"for": ["none"], "about": "Plane-wave PAW DFT on slabs in the DFT code, with no zero-point terms. A learned potential proposed the structures, r²SCAN+rVV10 converged them, and any other method is a single point on those. This sort of step missed our check against measurements. Against 3 measured activation energies of hydrides' and HCl's sticking on Si(001) and Ge(001), with zero-point terms added and the lowest of our mechanisms for each, r²SCAN+rVV10 was off by 0.33 eV on average (98% of their mean size), and too low in each. On the same structures the error was 0.26 eV (77%) in HSE06-D3(BJ), 0.21 eV (62%) in rev-vdW-DF2, 0.19 eV (57%) in RPBE. An apparent activation energy of sticking is only a rough measure of the saddle's energy from the gas. RPBE has no dispersion term, so can put a state that dispersion binds, as it does a large adsorbed molecule, far too high. The methods' agreement is therefore also counted without it."}], "members": [{"member": "H", "r²SCAN+rVV10": 0.6, "HSE06-D3(BJ)": 0.66, "rev-vdW-DF2": 0.68, "RPBE": 0.68, "ωB97M-V on a cluster": 0.81}, {"member": "none", "r²SCAN+rVV10": 0.64, "HSE06-D3(BJ)": 0.72, "rev-vdW-DF2": 0.69, "RPBE": 0.72}], "agreement": {"margin": 0.03, "all methods but RPBE and ωB97M-V on a cluster": {"on_each_member's_sign": {"agree": 2, "disagree": 0}, "on_each_pair's_order": {"agree": 0, "disagree": 0, "too_close_to_tell": 1}}, "all methods": {"on_each_member's_sign": {"agree": 2, "disagree": 0}, "on_each_pair's_order": {"agree": 0, "disagree": 0, "too_close_to_tell": 1}}, "HSE06-D3(BJ) against r²SCAN+rVV10": {"on_each_member's_sign": {"agree": 2, "disagree": 0}, "on_each_pair's_order": {"agree": 1, "disagree": 0}, "mean_difference": 0.07, "mean_absolute_difference_as_percent_of_the_mean_size": 11.3, "mean_absolute_difference_in_changes_between_members_as_percent_of_their_mean_size": 50.0}, "rev-vdW-DF2 against r²SCAN+rVV10": {"on_each_member's_sign": {"agree": 2, "disagree": 0}, "on_each_pair's_order": {"agree": 0, "disagree": 0, "too_close_to_tell": 1}, "mean_difference": 0.065, "mean_absolute_difference_as_percent_of_the_mean_size": 10.5, "mean_absolute_difference_in_changes_between_members_as_percent_of_their_mean_size": 75.0}, "RPBE against r²SCAN+rVV10": {"on_each_member's_sign": {"agree": 2, "disagree": 0}, "on_each_pair's_order": {"agree": 1, "disagree": 0}, "mean_difference": 0.08, "mean_absolute_difference_as_percent_of_the_mean_size": 12.9, "mean_absolute_difference_in_changes_between_members_as_percent_of_their_mean_size": 0.0}}}, {"quantity": "the saddle's energy from the gas, in eV", "methods_and_checks": [{"for": ["H"], "about": "Plane-wave PAW DFT on slabs in the DFT code, with no zero-point terms. A learned potential proposed the structures, r²SCAN+rVV10 converged them, and any other method is a single point on those. This sort of step missed our check against measurements. Against 3 measured activation energies of hydrides' and HCl's sticking on Si(001) and Ge(001), with zero-point terms added and the lowest of our mechanisms for each, r²SCAN+rVV10 was off by 0.33 eV on average (98% of their mean size), and too low in each. On the same structures the error was 0.26 eV (77%) in HSE06-D3(BJ), 0.21 eV (62%) in rev-vdW-DF2, 0.19 eV (57%) in RPBE. An apparent activation energy of sticking is only a rough measure of the saddle's energy from the gas. RPBE has no dispersion term, so can put a state that dispersion binds, as it does a large adsorbed molecule, far too high. The methods' agreement is therefore also counted without it. A value “on a cluster” is a hybrid's on the slab, corrected to the named method on a cluster that is cut from it, and so isn't independent of that hybrid's."}, {"for": ["none"], "about": "Plane-wave PAW DFT on slabs in the DFT code, with no zero-point terms. A learned potential proposed the structures, r²SCAN+rVV10 converged them, and any other method is a single point on those. This sort of step missed our check against measurements. Against 3 measured activation energies of hydrides' and HCl's sticking on Si(001) and Ge(001), with zero-point terms added and the lowest of our mechanisms for each, r²SCAN+rVV10 was off by 0.33 eV on average (98% of their mean size), and too low in each. On the same structures the error was 0.26 eV (77%) in HSE06-D3(BJ), 0.21 eV (62%) in rev-vdW-DF2, 0.19 eV (57%) in RPBE. An apparent activation energy of sticking is only a rough measure of the saddle's energy from the gas. RPBE has no dispersion term, so can put a state that dispersion binds, as it does a large adsorbed molecule, far too high. The methods' agreement is therefore also counted without it."}], "members": [{"member": "H", "r²SCAN+rVV10": 0.06, "HSE06-D3(BJ)": 0.01, "rev-vdW-DF2": 0.21, "RPBE": 0.68, "ωB97M-V on a cluster": 0.2}, {"member": "none", "r²SCAN+rVV10": 0.07, "HSE06-D3(BJ)": 0.05, "rev-vdW-DF2": 0.24, "RPBE": 0.72}], "agreement": {"margin": 0.03, "all methods but RPBE and ωB97M-V on a cluster": {"on_each_member's_sign": {"agree": 1, "disagree": 0, "too_close_to_tell": 1}, "on_each_pair's_order": {"agree": 0, "disagree": 0, "too_close_to_tell": 1}}, "all methods": {"on_each_member's_sign": {"agree": 1, "disagree": 0, "too_close_to_tell": 1}, "on_each_pair's_order": {"agree": 0, "disagree": 0, "too_close_to_tell": 1}}, "HSE06-D3(BJ) against r²SCAN+rVV10": {"on_each_member's_sign": {"agree": 1, "disagree": 0, "too_close_to_tell": 1}, "on_each_pair's_order": {"agree": 0, "disagree": 0, "too_close_to_tell": 1}, "mean_difference": -0.035, "mean_absolute_difference_as_percent_of_the_mean_size": 53.8, "mean_absolute_difference_in_changes_between_members_as_percent_of_their_mean_size": null}, "rev-vdW-DF2 against r²SCAN+rVV10": {"on_each_member's_sign": {"agree": 2, "disagree": 0}, "on_each_pair's_order": {"agree": 0, "disagree": 0, "too_close_to_tell": 1}, "mean_difference": 0.16, "mean_absolute_difference_as_percent_of_the_mean_size": 246.2, "mean_absolute_difference_in_changes_between_members_as_percent_of_their_mean_size": null}, "RPBE against r²SCAN+rVV10": {"on_each_member's_sign": {"agree": 2, "disagree": 0}, "on_each_pair's_order": {"agree": 0, "disagree": 0, "too_close_to_tell": 1}, "mean_difference": 0.635, "mean_absolute_difference_as_percent_of_the_mean_size": 976.9, "mean_absolute_difference_in_changes_between_members_as_percent_of_their_mean_size": null}}}, {"quantity": "the adsorption energy, in eV", "methods_and_checks": [{"for": ["H"], "about": "Plane-wave PAW DFT on slabs in the DFT code, with no zero-point terms. A learned potential proposed the structures, r²SCAN+rVV10 converged them, and any other method is a single point on those. This sort of step missed our check against measurements. Against 3 measured activation energies of hydrides' and HCl's sticking on Si(001) and Ge(001), with zero-point terms added and the lowest of our mechanisms for each, r²SCAN+rVV10 was off by 0.33 eV on average (98% of their mean size), and too low in each. On the same structures the error was 0.26 eV (77%) in HSE06-D3(BJ), 0.21 eV (62%) in rev-vdW-DF2, 0.19 eV (57%) in RPBE. An apparent activation energy of sticking is only a rough measure of the saddle's energy from the gas. RPBE has no dispersion term, so can put a state that dispersion binds, as it does a large adsorbed molecule, far too high. The methods' agreement is therefore also counted without it. A value “on a cluster” is a hybrid's on the slab, corrected to the named method on a cluster that is cut from it, and so isn't independent of that hybrid's."}, {"for": ["none"], "about": "Plane-wave PAW DFT on slabs in the DFT code, with no zero-point terms. A learned potential proposed the structures, r²SCAN+rVV10 converged them, and any other method is a single point on those. This sort of step missed our check against measurements. Against 3 measured activation energies of hydrides' and HCl's sticking on Si(001) and Ge(001), with zero-point terms added and the lowest of our mechanisms for each, r²SCAN+rVV10 was off by 0.33 eV on average (98% of their mean size), and too low in each. On the same structures the error was 0.26 eV (77%) in HSE06-D3(BJ), 0.21 eV (62%) in rev-vdW-DF2, 0.19 eV (57%) in RPBE. An apparent activation energy of sticking is only a rough measure of the saddle's energy from the gas. RPBE has no dispersion term, so can put a state that dispersion binds, as it does a large adsorbed molecule, far too high. The methods' agreement is therefore also counted without it."}], "members": [{"member": "H", "r²SCAN+rVV10": -0.53, "HSE06-D3(BJ)": -0.65, "rev-vdW-DF2": -0.47, "RPBE": 0.16, "ωB97M-V on a cluster": -0.6}, {"member": "none", "r²SCAN+rVV10": -0.57, "HSE06-D3(BJ)": -0.67, "rev-vdW-DF2": -0.45, "RPBE": 0.16}], "agreement": {"margin": 0.03, "all methods but RPBE and ωB97M-V on a cluster": {"on_each_member's_sign": {"agree": 2, "disagree": 0}, "on_each_pair's_order": {"agree": 0, "disagree": 0, "too_close_to_tell": 1}}, "all methods": {"on_each_member's_sign": {"agree": 0, "disagree": 2}, "on_each_pair's_order": {"agree": 0, "disagree": 0, "too_close_to_tell": 1}}, "HSE06-D3(BJ) against r²SCAN+rVV10": {"on_each_member's_sign": {"agree": 2, "disagree": 0}, "on_each_pair's_order": {"agree": 0, "disagree": 0, "too_close_to_tell": 1}, "mean_difference": -0.11, "mean_absolute_difference_as_percent_of_the_mean_size": 20.0, "mean_absolute_difference_in_changes_between_members_as_percent_of_their_mean_size": 50.0}, "rev-vdW-DF2 against r²SCAN+rVV10": {"on_each_member's_sign": {"agree": 2, "disagree": 0}, "on_each_pair's_order": {"agree": 0, "disagree": 0, "too_close_to_tell": 1}, "mean_difference": 0.09, "mean_absolute_difference_as_percent_of_the_mean_size": 16.4, "mean_absolute_difference_in_changes_between_members_as_percent_of_their_mean_size": 150.0}, "RPBE against r²SCAN+rVV10": {"on_each_member's_sign": {"agree": 0, "disagree": 2}, "on_each_pair's_order": {"agree": 0, "disagree": 0, "too_close_to_tell": 1}, "mean_difference": 0.71, "mean_absolute_difference_as_percent_of_the_mean_size": 129.1, "mean_absolute_difference_in_changes_between_members_as_percent_of_their_mean_size": 100.0}}}, {"quantity": "the reaction energy, in eV", "methods_and_checks": [{"for": ["H"], "about": "Plane-wave PAW DFT on slabs in the DFT code, with no zero-point terms. A learned potential proposed the structures, r²SCAN+rVV10 converged them, and any other method is a single point on those. This sort of step missed our check against measurements. Against 3 measured activation energies of hydrides' and HCl's sticking on Si(001) and Ge(001), with zero-point terms added and the lowest of our mechanisms for each, r²SCAN+rVV10 was off by 0.33 eV on average (98% of their mean size), and too low in each. On the same structures the error was 0.26 eV (77%) in HSE06-D3(BJ), 0.21 eV (62%) in rev-vdW-DF2, 0.19 eV (57%) in RPBE. An apparent activation energy of sticking is only a rough measure of the saddle's energy from the gas. RPBE has no dispersion term, so can put a state that dispersion binds, as it does a large adsorbed molecule, far too high. The methods' agreement is therefore also counted without it. A value “on a cluster” is a hybrid's on the slab, corrected to the named method on a cluster that is cut from it, and so isn't independent of that hybrid's."}, {"for": ["none"], "about": "Plane-wave PAW DFT on slabs in the DFT code, with no zero-point terms. A learned potential proposed the structures, r²SCAN+rVV10 converged them, and any other method is a single point on those. This sort of step missed our check against measurements. Against 3 measured activation energies of hydrides' and HCl's sticking on Si(001) and Ge(001), with zero-point terms added and the lowest of our mechanisms for each, r²SCAN+rVV10 was off by 0.33 eV on average (98% of their mean size), and too low in each. On the same structures the error was 0.26 eV (77%) in HSE06-D3(BJ), 0.21 eV (62%) in rev-vdW-DF2, 0.19 eV (57%) in RPBE. An apparent activation energy of sticking is only a rough measure of the saddle's energy from the gas. RPBE has no dispersion term, so can put a state that dispersion binds, as it does a large adsorbed molecule, far too high. The methods' agreement is therefore also counted without it."}], "members": [{"member": "H", "r²SCAN+rVV10": -1.89, "HSE06-D3(BJ)": -2.0, "rev-vdW-DF2": -1.5, "RPBE": -1.06, "ωB97M-V on a cluster": -1.99}, {"member": "none", "r²SCAN+rVV10": -1.76, "HSE06-D3(BJ)": -1.83, "rev-vdW-DF2": -1.38, "RPBE": -0.93}], "agreement": {"margin": 0.03, "all methods but RPBE and ωB97M-V on a cluster": {"on_each_member's_sign": {"agree": 2, "disagree": 0}, "on_each_pair's_order": {"agree": 1, "disagree": 0}}, "all methods": {"on_each_member's_sign": {"agree": 2, "disagree": 0}, "on_each_pair's_order": {"agree": 1, "disagree": 0}}, "HSE06-D3(BJ) against r²SCAN+rVV10": {"on_each_member's_sign": {"agree": 2, "disagree": 0}, "on_each_pair's_order": {"agree": 1, "disagree": 0}, "mean_difference": -0.09, "mean_absolute_difference_as_percent_of_the_mean_size": 4.9, "mean_absolute_difference_in_changes_between_members_as_percent_of_their_mean_size": 30.8}, "rev-vdW-DF2 against r²SCAN+rVV10": {"on_each_member's_sign": {"agree": 2, "disagree": 0}, "on_each_pair's_order": {"agree": 1, "disagree": 0}, "mean_difference": 0.385, "mean_absolute_difference_as_percent_of_the_mean_size": 21.1, "mean_absolute_difference_in_changes_between_members_as_percent_of_their_mean_size": 7.7}, "RPBE against r²SCAN+rVV10": {"on_each_member's_sign": {"agree": 2, "disagree": 0}, "on_each_pair's_order": {"agree": 1, "disagree": 0}, "mean_difference": 0.83, "mean_absolute_difference_as_percent_of_the_mean_size": 45.5, "mean_absolute_difference_in_changes_between_members_as_percent_of_their_mean_size": 0.0}}}]}